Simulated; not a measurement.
{"formula": "C6H12O6", "space_group": "P2_1", "property": "spin–orbit splittings at the band edges", "method": {"name": "r²SCAN with spin–orbit coupling", "program": "dft", "known_error": "In our tests on 11 semiconductors with no atom heavier than tellurium, r²SCAN's split-off energies were typically 5% under the measured ones (in Carrier and Wei, arXiv:cond-mat/0403409), while its gaps are usually too narrow, and its spin splittings have had only one test against measurement (Sakano et al., arXiv:1205.3005)."}, "notes": ["The bands, and so the gap, were made self-consistent with spin–orbit coupling, with no atom moved.", "Coordinates of k are in the reciprocal axes of the conventional cell.", "The remaining notes are on the crystal's structure and ground state.", "In a crystal of molecules, the gap in r²SCAN+rVV10 was typically 35 to 45% narrower than by G₀W₀ in our tests."], "values": {"r²SCAN_gap_without_the_coupling_eV": 6.11, "r²SCAN_gap_with_the_coupling_eV": 6.11, "valence_top_at": "zone-boundary point k = (0.5, 0, −0.5)", "conduction_bottom_at": "near k = (0, 0.33, 0.5)", "valence_spin_splitting_meV": 0, "valence_spin_splitting_coefficient_α_eV_Å": "under 0.05", "conduction_spin_splitting_meV": 0}, "structure": {"cell": {"a": 6.148, "b": 8.94, "c": 6.737, "beta": 107.36}, "sites": [["C", "2a", 0.0468, 0, 0.2946], ["C", "2a", 0.063, 0.024, 0.0751], ["C", "2a", 0.1042, 0.8392, 0.3646], ["C", "2a", 0.3031, 0.9832, 0.071], ["C", "2a", 0.3358, 0.7882, 0.3506], ["C", "2a", 0.362, 0.8231, 0.1374], ["H", "2a", 0.0232, 0.2671, 0.7396], ["H", "2a", 0.0373, 0.1432, 0.0379], ["H", "2a", 0.1129, 0.1922, 0.4354], ["H", "2a", 0.1273, 0.523, 0.7027], ["H", "2a", 0.1617, 0.8939, 0.6631], ["H", "2a", 0.1869, 0.499, 0.1858], ["H", "2a", 0.2481, 0.7497, 0.0214], ["H", "2a", 0.3537, 0.1046, 0.8468], ["H", "2a", 0.368, 0.3484, 0.9628], ["H", "2a", 0.4235, 0.0579, 0.1801], ["H", "2a", 0.4733, 0.8446, 0.4698], ["H", "2a", 0.4873, 0.1067, 0.5481], ["O", "2a", 0.0823, 0.8156, 0.5652], ["O", "2a", 0.1083, 0.4363, 0.0667], ["O", "2a", 0.199, 0.0984, 0.436], ["O", "2a", 0.3302, 0.9979, 0.8699], ["O", "2a", 0.3511, 0.6308, 0.387], ["O", "2a", 0.4078, 0.2916, 0.8547]], "relaxed_in": "r²SCAN+rVV10", "starting_structure": "a measured one from the Crystallography Open Database"}, "ground_state": {"method": "r²SCAN+rVV10", "program": "dft", "energy_above_hull_meV_per_atom": 192, "magnetic_order": "none"}, "notes_on_the_results": {"notes": ["Without the coupling, the valence edge at the zone-boundary point k = (0.5, 0, −0.5) has three levels within 299 meV. With it, the second pair of levels there lies 40 meV lower than the first, and the third 299 meV lower. The closest fit to one threefold level has a split-off energy of under 1 meV. That doesn't count as a value, since unrelated levels can fit so small an energy by chance.", "Without the coupling, the conduction edge isn't a threefold level that lies clear of the other bands, so it gets no split-off energy.", "Spins at the valence edge: the band's two branches lie within 1 meV of each other. Near the zone-boundary point k = (0.5, 0, −0.5) they have no splitting that is linear in k, or one with a coefficient under 0.05 eV Å. The fit gives about 0.007, which is too small to be resolved here.", "Spins at the conduction edge: the band's two branches lie within 1 meV of each other. The edge lies 0.117 Å⁻¹ from the zone-boundary point k = (0, 0.5, 0.5), where time reversal makes them meet, and 20 meV lower than the band there. That is more than the splitting, so the edge has been moved by something else, and no linear coefficient describes it.", "The remaining notes are on the crystal's structure and ground state.", "Its volume ends 5% smaller than in the measured structure from which it began. The calculation leaves out thermal and zero-point expansion.", "Another structure of this formula, a measured one (COD 5000199) in space group P2_12_12_1, made of separate C₃H₆O₃ molecules, lies 42 meV per atom below the crystal."]}, "run_times": {"this_property": ["r²SCAN single point, 2 runs (48 atoms): 10 s (36 k-points) and 15 s (120 k-points) on 16 vCPUs (Intel Xeon).", "r²SCAN single point with band energies, 2 runs (48 atoms, 36 k-points): 8 s (bands at 43 k-points) and 14 s (bands at 88 k-points) on 16 vCPUs (AMD EPYC).", "r²SCAN+SOC single point with band energies (48 atoms, 36 k-points, with a search for the band edges over many further k-points): 1.7 min on 16 vCPUs (Intel Xeon).", "Together these used 40 vCPU-minutes."]}}